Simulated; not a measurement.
{"formula": "MgS", "space_group": "F-43m", "property": "relaxed structure and ground state", "method": {"name": "r²SCAN-L", "program": "VASP 6.6.1", "in_general": "The crystal is relaxed with density functional theory in VASP, a plane-wave PAW code, using r²SCAN-L, a meta-GGA functional that takes the density's Laplacian in place of the orbitals' kinetic energy, with spin. DFT starts from a learned potential's guess (PET-MAD or PET-OMat) where that lies near the starting structure, and from the starting structure too where the guess goes far. A few collinear magnetic orders are tried wherever a moment survives, and the relaxation keeps the starting symmetry unless such an order lowers it. All this is at 0 K, for perfectly ordered crystals, without zero-point energy, spin–orbit coupling, a Hubbard U or long-range dispersion forces. VASP gives the energies, forces and stresses, and our own optimiser moves the atoms and the cell, with the stress corrected for the finite cutoff. With moments it converges badly in VASP at these settings. In our tests on 16 small magnets a tenth of its runs failed, and only four crystals had a result after four or more hours on 16 CPUs. Four elements that it doesn't take here converged in it to energies that seem too low by over 0.1 eV per atom, and a compound could do the same.", "caveats": ["In our tests this functional took one or more elements, which it isn't run on, to energies that seem too low by over 0.1 eV per atom. A compound could do the same."]}, "structure": {"cell": {"a": 5.625}, "sites": [["Mg", "4a", 0, 0, 0], ["S", "4c", 0.25, 0.25, 0.25]], "relaxed_in": "r²SCAN-L", "starting_structure": "a calculated one from the Open Quantum Materials Database", "before_relaxation": {"space_group": "F-43m", "cell": {"a": 5.68}, "sites": [["Mg", "4a", 0, 0, 0], ["S", "4c", 0.25, 0.25, 0.25]]}}, "values": {"volume_Å3_per_atom": 22.25, "density_g_per_cm3": 2.1, "formation_energy_eV_per_atom": -1.59, "band_gap_eV": 3.97, "least_direct_gap_eV": 3.97, "magnetic_order": "none"}, "notes_on_the_results": {"notes": ["Relaxed MgS: space group F-43m, 2 atoms in the primitive cell, 22.25 Å³ per atom, 2.10 g/cm³", "Neighbours: Mg has 4 S at 2.44 Å [MgS₄ tetrahedron]. S has 4 Mg at 2.44 Å. The shortest Mg–Mg distance is 3.98 Å.", "Formation energy: −1.590 eV per atom, from hcp Mg (space group P6_3/mmc) and orthorhombic S₈ (space group Fddd).", "Magnetism: no moments survive from a start with parallel spins.", "Band gap (r²SCAN-L): 3.97 eV, direct, at Γ."]}, "run_times": {"this_calculation": ["VASP, r²SCAN-L single point, 2 runs (2 atoms): 21 s (432 k-points) and 2.7 min (5×5×5 k-mesh, spin-polarised, light settings) on 4 vCPUs.", "The learned potential PET-OMat, finite-difference Hessian to precondition DFT's relaxation (2 atoms): 7 s on 4 vCPUs (Intel Xeon).", "VASP, r²SCAN-L relaxation (2 atoms, 5×5×5 k-mesh, 2 steps): 47 s on 4 vCPUs (Intel Xeon).", "VASP, r²SCAN-L single point with band energies (2 atoms, 6×6×6 k-mesh, bands at 77 k-points): 40 s on 4 vCPUs (Intel Xeon).", "Together these used 19 vCPU-minutes."]}}